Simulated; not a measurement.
{"formula": "Ba2CuReO6", "space_group": "R-3m", "property": "orbital make-up of the electronic states", "method": {"name": "r²SCAN, with Löwdin's projections of the states", "program": "our DFT code", "known_error": "In our tests on 61 crystals, our DFT code and VASP agreed within 0.05 eV on a centre and 1 point on a share nine times in ten, but another choice of orbitals often changes a share by 10 to 60% of itself, and typically moves a centre by 0.1 eV, or by 0.3 for an early metal's d and 0.7 for a metal's p."}, "notes": ["Our DFT code projects the states on free atoms' orbitals, made orthogonal by Löwdin's method, and our own script averages over energy, so counts and shares are approximate.", "A shell's centre is the mean energy of the middle 80% of its filled states, over all its element's atoms, and its marks are the means around their 10% and 90% points. Its count includes its share of the bonds, so a formally empty shell has one too.", "What a shell has below the lowest energy that is counted, as in the 2s bands of N, O and F, is left out, so its count can be short.", "Energies are from the valence-band top, and states are counted down to −12 eV, or −17 for Ba 5p. A shell may have gaps between its marks, so its centre is a mean and needn't be a level. Weight in a distant band can pull a mark far out, and the centre too.", "The shares of the highest filled and the lowest empty state are means over any states that are degenerate with them. Those within 0.3 eV can differ, since a flatter band nearby can outweigh that state.", "The rest of the states lies in shells that aren't named, such as most elements' outer s, or in no orbital, as between the atoms. Most metals' empty p shells aren't projected on, so their neighbours' counts and shares take in part of that weight.", "The empty d shell of Ba is projected on for the shares, and not for the counts.", "The d shell of Ba is wide enough to take in part of the neighbours' states, so its weight in the filled states can be too high.", "These states are calculated without spin–orbit coupling, which would split Ba 5p and Re 5d.", "The remaining notes are on the crystal's structure and ground state.", "r²SCAN binds monovalent Cu in oxides too weakly against divalent Cu and the metal, by about 0.1 eV for each Cu atom in our test against measurement. So it makes Cu₂O unstable against CuO and Cu, though the real one is stable.", "r²SCAN puts Cu's and Ag's filled d levels too high, so such a compound's gap is typically 0.8 to 1.5 eV too narrow, and can close."], "values": {"filled_shells": {"Ba 5p": {"electrons_per_atom": 5.9, "centre_eV": -12.42, "lower_mark_eV": -12.7, "upper_mark_eV": -11.4}, "Cu 3d": {"electrons_per_atom": 9.6, "centre_eV": -1.21, "lower_mark_eV": -4.0, "upper_mark_eV": -0.2}, "Re 5d": {"electrons_per_atom": 3.9, "centre_eV": -6.37, "lower_mark_eV": -7.3, "upper_mark_eV": -3.3}, "O 2p": {"electrons_per_atom": 5.0, "centre_eV": -4.01, "lower_mark_eV": -6.7, "upper_mark_eV": -1.9}}, "shares_within_0.3_eV_of_the_valence_band_top_percent": {"Cu 3d": 68, "O 2p": 25, "Re 5d": 3, "Ba 5d": 1, "the rest": 3}, "shares_within_0.3_eV_of_the_conduction_band_bottom_percent": {"Re 5d": 51, "O 2p": 31, "Ba 5d": 8, "Cu 3d": 5, "the rest": 5}, "shares_of_the_highest_filled_state_percent": {"Cu 3d": 66, "O 2p": 29, "Ba 5d": 3, "the rest": 2}, "shares_of_the_lowest_empty_state_percent": {"Re 5d": 53, "O 2p": 26, "Ba 5d": 11, "Cu 3d": 4, "the rest": 6}}, "structure": {"cell": {"a": 5.829, "c": 28.408}, "sites": [["Ba", "6c", 0, 0, 0.1273], ["Ba", "6c", 0, 0, 0.2792], ["Cu", "6c", 0, 0, 0.394], ["Re", "3a", 0, 0, 0], ["Re", "3b", 0, 0, 0.5], ["O", "18h", 0.1512, 0.8488, 0.0391], ["O", "18h", 0.1534, 0.8466, 0.462]], "relaxed_in": "r²SCAN", "starting_structure": "a calculated one from the Alexandria database"}, "ground_state": {"method": "r²SCAN", "program": "our DFT code", "energy_above_hull_meV_per_atom": 26, "magnetic_order": "none"}, "notes_on_the_results": {"notes": ["The highest energy at which Ba 5p holds most of the states is −12.07 eV, and the next band begins 4.15 eV above that."]}, "run_times": {"this_property": ["Our DFT code, r²SCAN single point with density of states, 2 runs (20 atoms, 6×6×6 k-mesh, 11×11×11 k-mesh for the density of states): 59 to 63 s each on 16 vCPUs (Intel Xeon).", "Of these, the runs added for the analysis of the shells (methods run: r²SCAN) used 16 vCPU-minutes.", "Of these, the runs added for the analysis of the band edges (methods run: r²SCAN) used 17 vCPU-minutes.", "A calculation may also rest on runs that weren't added for it."]}}